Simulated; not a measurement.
{"formula": "Cs2NbOCl5", "space_group": "I4mm", "property": "refractive index and optical absorption", "method": {"name": "r²SCAN+rVV10 by independent particles, moved to HSE06's gap, without excitons, local fields, phonons or spin–orbit coupling", "program": "dft", "known_error": "In our tests on 54 crystals with direct gaps over 1.2 eV, it missed the refractive index measured below the gap by 3% on average, while Abbe numbers were about a quarter too high, and absorption near the edge was often only half the measured."}, "notes": ["The onsets share the error of HSE06's gap. In our tests on 25 oxides of early transition metals to which it gave 2 to 4 eV, HSE06 missed the measured gap, mostly an edge of absorption, by 0.4 eV on average, and was usually too wide.", "The remaining notes are on the crystal's structure and ground state.", "The gap of a halide in r²SCAN+rVV10 is typically 25 to 35% too narrow, by our tests."], "values": {"refractive_index_at_long_wavelengths": 1.81, "electronic_permittivity": 3.28, "refractive_index_at_589_nm": 1.86, "refractive_index_at_589_nm_by_polarisation": {"across c": 1.87, "along c": 1.82}, "birefringence_at_long_wavelengths": 0.03, "birefringence_at_589_nm": 0.05, "abbe_number": 23, "onset_of_direct_absorption_at_1_per_μm_eV": 3.68, "onset_above_band_gap_eV": 0.36, "onset_of_direct_absorption_at_10_per_μm_eV": 4.21, "direct_absorption_at_589_nm_per_μm": 0, "efficiency_of_an_ideal_solar_cell_0.5_μm_thick_by_direct_absorption_percent": 0.6}, "structure": {"cell": {"a": 7.01, "c": 10.568}, "sites": [["Cs", "4b", 0, 0.5, 0], ["Nb", "2a", 0, 0, 0.2301], ["O", "2a", 0, 0, 0.0672], ["Cl", "2a", 0, 0, 0.4808], ["Cl", "8c", 0.2431, 0.2431, 0.2514]], "relaxed_in": "r²SCAN+rVV10", "starting_structure": "a calculated one from the Alexandria database"}, "ground_state": {"method": "r²SCAN+rVV10", "program": "dft", "energy_above_hull_meV_per_atom": 0, "magnetic_order": "none"}, "notes_on_the_results": {"notes": ["Every transition is moved up by 0.93 eV, which makes the least direct gap 3.39 eV, as in HSE06. The band gap in HSE06 is 3.33 eV, and without phonons nothing is absorbed between the two.", "The transition across r²SCAN+rVV10's least direct gap, at Γ, is weak: its Kane energy 2|p|²/m is 0.02 eV, as a mean over polarisations (0.03 across c and 0.00 along c). That is summed over the 2 transitions within about 0.03 eV of the lowest. The first transition at that point whose mean Kane energy is 1 eV or more lies 0.82 eV higher.", "Some polarisation reaches 1 per μm at 3.64 eV, and at 4.89 eV all of them do, a spread of 1.24 eV. By axis, it is first reached at 3.64 eV across c and 4.89 eV along c. In between, the strongest absorption falls back to 0.86 per μm, at 3.80 eV.", "Up to 10 eV, the mean ε₂, smoothed by 0.1 eV, has 5 peaks, of which the lowest in energy and the most prominent are 2.8 at 4.4 eV, 4.1 at 6.2 eV, 1.6 at 7.3 eV and 4.7 at 8.1 eV."]}, "run_times": {"this_property": ["HSE06 single point with band energies (9 atoms, 75 k-points, bands at 5 k-points): 29 s on 16 vCPUs (Intel Xeon).", "r²SCAN+rVV10 single point with independent-particle optics (9 atoms, 75 k-points, 88 bands, k·p interpolation between the k-points): 45 s on 4 vCPUs (Intel Xeon).", "r²SCAN+rVV10 single point with independent-particle optics (9 atoms, 75 k-points, 1 k-point for the optics, 23 empty bands): 42 s on 4 vCPUs (Intel Xeon).", "Together these used 14 vCPU-minutes."]}}